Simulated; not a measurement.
{"formula": "C5H9N2O8Y", "space_group": "C222_1", "property": "Pockels effect", "method": {"name": "r²SCAN perturbation theory for χ⁽²⁾, the Raman tensors and the Born charges, and r²SCAN+rVV10 finite displacements for the vibrations at Γ, in a clamped cell at 0 K and at low optical frequency", "program": "The DFT code, with our own scripts for combining those by Veithen, Gonze and Ghosez's formula", "known_error": "The error of these figures isn't known, since our tests against measurement counted no such run."}, "notes": ["The groups that contain hydrogen are held in one orientation here. In a real crystal such groups often turn or are disordered, which can average their share of the effect away.", "The remaining notes are on the crystal's structure and ground state.", "The gap in r²SCAN+rVV10 is typically 20 to 30% too narrow, by our tests."], "values": {"largest_r_pm_per_V": null, "largest_n3r_pm_per_V": null, "largest_n3r_over_the_permittivity_along_the_field_pm_per_V": null}, "structure": {"cell": {"a": 6.623, "b": 18.414, "c": 8.37}, "sites": [["N", "8c", 0.1401, 0.0604, 0.3333], ["H", "4a", 0.2567, 0, 0], ["H", "4b", 0, 0.1524, 0.25], ["H", "4b", 0, 0.8132, 0.25], ["H", "8c", 0.1586, 0.0054, 0.3275], ["H", "8c", 0.1954, 0.2101, 0.0503], ["H", "8c", 0.237, 0.0911, 0.3996], ["Y", "4b", 0, 0.3568, 0.25], ["C", "4a", 0.4234, 0, 0], ["C", "4b", 0, 0.0933, 0.25], ["C", "4b", 0, 0.873, 0.25], ["C", "8c", 0.2297, 0.2565, 0.971], ["O", "8c", 0.0141, 0.4495, 0.0699], ["O", "8c", 0.1651, 0.0951, 0.7738], ["O", "8c", 0.1748, 0.3183, 0.0161], ["O", "8c", 0.1787, 0.2559, 0.3426]], "relaxed_in": "r²SCAN+rVV10", "starting_structure": "a measured one from the Crystallography Open Database"}, "ground_state": {"method": "r²SCAN+rVV10", "program": "dft", "energy_above_hull_meV_per_atom": 124, "magnetic_order": "none"}, "notes_on_the_results": {"notes": ["This run failed a check, so its figures are only in these notes, as calculated, and aren't given as values. The polar vibrations' springs are so weak, above all that of the one at 48 cm⁻¹, that an error of 0.06 eV/Å² in the force constants could change the result by more than a quarter. That vibration's kinetic energy is 36% O, 23% N, 20% C and 12% Y.", "The electrons' response keeps r²SCAN's own gap, which is about 5.1 eV on its k-mesh, though a mesh can miss the band edges. The cell is clamped, as above its acoustic resonances, so the part that a piezoelectric strain adds is left out.", "r in pm/V, with its electrons' and its ions' parts in brackets, and x, y and z along a, b and c: r₆₃ = +2.76 (+0.18, +2.57), r₅₂ = +0.44 (+0.20, +0.24), r₄₁ = +0.06 (+0.19, −0.13), and symmetry gives the rest.", "The largest coefficient for any polarisation of the light and direction of the field is 2.76 pm/V, for light polarised at θ = 90° from z and φ = 45° from x, and a field along c. The clamped permittivity along that field is 5.58.", "Of that coefficient, taken as positive, the electrons give +0.18 pm/V and the ions +2.57. The ions' largest parts come from the vibrations at 79 cm⁻¹ (+0.78 pm/V, with its kinetic energy 42% on N, 26% on C, 15% on O and 14% on H), 101 cm⁻¹ (+0.66 pm/V, with 55% on O, 19% on C and 12% on N) and 195 cm⁻¹ (+0.57 pm/V, with 35% on C, 34% on H and 26% on O). With the force constants stiffer by an assumed error of 0.06 eV/Å², the largest r would be about 2.09 pm/V. With them as much softer, it could change far more.", "The electrons' refractive index n at low frequency is 1.574 for light polarised along a, 1.611 along b and 1.537 along c. A field E changes the refractive index n by −n³rE/2.", "The product n³r reaches 11.1 pm/V, for about the same light and field as r.", "The ratio of n³r to the clamped permittivity along the field reaches 1.99 pm/V, for about the same light and field as r."]}, "run_times": {"this_property": ["r²SCAN DFPT Raman tensors and χ⁽²⁾ with their ground state (50 atoms, 6 k-points, 24-point k-mesh for the density and further k-points of its own for the field's response): 2.0 min on 16 vCPUs (Intel Xeon).", "r²SCAN+rVV10 finite-difference Γ-point phonons with their ground state (50 atoms, 24 k-points): 11 min on 16 vCPUs (Intel Xeon).", "r²SCAN DFPT permittivity and Born charges with their ground state (50 atoms, 24 k-points, further k-points of its own for the field's response): 29 s on 16 vCPUs (Intel Xeon).", "Together these used 3.5 vCPU-hours."]}}